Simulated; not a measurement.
{"formula": "Ce(SO4)2·4H2O", "space_group": "Fddd", "property": "large polarons", "method": {"name": "r²SCAN+rVV10, by Fröhlich's model and Feynman's solution of it, from the band masses, the Born charges and the vibrations at Γ, with the response to a field in r²SCAN", "program": "dft", "known_error": "In our tests on six simple semiconductors and halides, the electrons' coupling lay within 20% of the value that follows from measurements in five (listed by Devreese, arXiv:cond-mat/0004497) and was half of it in CuCl (whose measured phonon we took from memory), and holes, edges of d or f bands and compounds of Pb, Bi or Po weren't tested."}, "notes": ["A semilocal functional puts the empty 4f levels of Ce too low, which tends to make the screening too strong. An electron in those levels may really stay on one atom, which the model leaves out.", "Masses are in electron masses, at the polar phonons' energy from each band edge, and α is the Fröhlich coupling. The model leaves out short-range forces, which can trap a carrier whatever its α.", "Here k is in the reciprocal vectors of the cell that is given.", "The remaining notes are on the crystal's structure and ground state.", "The gap in r²SCAN+rVV10 is typically 20 to 30% too narrow, by our tests."], "caution": "Some of these results are doubtful; see the notes after them.", "values": {"electron_frohlich_coupling": null, "electron_polaron_binding_meV": null, "electron_polaron_mass_m_e": null, "hole_frohlich_coupling": null, "hole_polaron_binding_meV": null, "hole_polaron_mass_m_e": null, "mean_longitudinal_polar_phonon_meV": 60}, "structure": {"origin_choice": 2, "cell": {"a": 5.504, "b": 12.199, "c": 26.688}, "sites": [["Ce", "8a", 0.125, 0.125, 0.125], ["H", "32h", 0.0535, 0.0042, 0.3045], ["H", "32h", 0.1228, 0.3485, 0.9781], ["S", "16g", 0.125, 0.125, 0.4319], ["O", "32h", 0.0931, 0.3589, 0.7128], ["O", "32h", 0.0999, 0.0274, 0.8511], ["O", "32h", 0.1064, 0.3151, 0.3053]], "relaxed_in": "r²SCAN+rVV10", "starting_structure": "a calculated one from the Materials Project"}, "ground_state": {"method": "r²SCAN+rVV10", "program": "dft", "energy_above_hull_meV_per_atom": 0, "magnetic_order": "none"}, "notes_on_the_results": {"notes": ["ε∞ is 3.59 and ε₀ is 11.0, and 1/ε∞ − 1/ε₀, as a mean over directions, is 0.187. The longitudinal polar modes that screen most lie between 23 and 148 meV. One mean stands for them only roughly.", "Electrons, at Γ: their bands are flat in some direction, so they have no mass, and the model doesn't apply.", "Holes, at a point near k = (0, 0.85, 0): the conductivity mass is 4.2, and α uses ⟨√m⟩² = 12, over 2 bands. Summed over the polar modes, α is 10.71, and with a mean phonon of 60 meV the length √(ħ/2mω) is 2.3 Å. The polaron is bound by 899 meV, and its mass is 560. The bands' mixing, which is left out, would make the polaron heavier. By direction and band, the masses run from about 3.4 to 24 or more, so one mass stands for them only roughly. The polaron's binding and mass are unsure, since so strongly coupled a carrier may well trap itself and hop, which a large polaron's model doesn't describe. None of these numbers for the holes counts as a value, since in some directions their band turns back short of the energy at which its mass is fitted, which can make the conductivity mass several times too light, and since in r²SCAN+rVV10 another valley at a point near k = (0.28, 0.67, 1), or a flat stretch of the band, lies within 0.05 eV of their edge, and the model leaves that out.", "The lowest vibration at Γ, at 20 cm⁻¹, is too near zero to tell whether the crystal would distort.", "With so narrow a calculated gap, ε∞ and a light band's mass can be far off, and the polarons' values with them."]}, "run_times": {"this_property": ["r²SCAN+rVV10 finite-difference Γ-point phonons with their ground state (46 atoms, 81 k-points): 30 min on 16 vCPUs (AMD EPYC).", "r²SCAN DFPT permittivity and Born charges with their ground state (46 atoms, 81 k-points, 160-point k-mesh for the field's response in a reduced basis): 11 min on 16 vCPUs (AMD EPYC).", "r²SCAN+rVV10 single point with band energies, 4 runs (46 atoms, 20 k-points): from 10 s (bands at 15 k-points) to 19 s (bands at 98 k-points) on 16 vCPUs (AMD EPYC), summing to 53 s.", "Together these used 11 vCPU-hours."]}}